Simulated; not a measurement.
{"formula": "Cs2NaNiCl6", "space_group": "P-3m1", "property": "Bader charges", "method": {"name": "r²SCAN+U+rVV10 (U = 2.4 eV on Ni), with Bader's analysis of the density", "program": "our DFT code", "known_error": "In our tests on over 100 crystals, our DFT code's and VASP's mean charges of an element differed by 0.01 e in the median, and by about 0.3 e at most, in perchlorates, where our DFT code's match a calculation with all the electrons."}, "notes": ["A Bader charge is not an oxidation state: in a salt it's usually smaller, and in an alloy it also counts how the atoms share the space.", "Our own script averages the atoms' charges, and gives any maximum of the density on a bond between two like atoms of a non-metal or metalloid to those atoms.", "Electrons between the atoms, as in an electride, count as an atom's unless the density has a maximum there.", "The remaining notes are on the crystal's structure and ground state.", "r²SCAN+U+rVV10 can choose the wrong magnetic order, or give one to a crystal that really has none."], "caution": "The crystal's structure or ground state is in some doubt; see the notes after the results.", "structure": {"cell": {"a": 7.039, "c": 6.343}, "sites": [["Cs", "2d", "1/3", "2/3", 0.2515], ["Na", "1a", 0, 0, 0], ["Ni", "1b", 0, 0, 0.5], ["Cl", "6i", 0.1597, 0.8403, 0.7115]], "relaxed_in": "r²SCAN+U+rVV10 (U = 2.4 eV on Ni)", "starting_structure": "a calculated one, made by putting other elements into a structure from the Materials Project or the Crystallography Open Database and relaxing it with the learned potential PET-OMat"}, "values": {"mean_charges_e": {"Cs": 0.88, "Na": 0.86, "Ni": 1.16, "Cl": -0.63}, "mean_basin_volumes_Å3": {"Cs": 36.8, "Na": 8.2, "Ni": 9.5, "Cl": 30.1}}, "ground_state": {"method": "r²SCAN+U+rVV10", "program": "our DFT code", "energy_above_hull_meV_per_atom": 68, "magnetic_order": "ferromagnetic", "kind_of_order_is_decided_in_this_method": false}, "notes_on_the_results": {"notes": ["The remaining notes are on the crystal's structure and ground state.", "The magnetic order is undecided, since the lowest states are too close to rank with confidence.", "The crystal comes out as a metal with its U, which suits insulators: a U favours moments, and an order of charges or orbitals that would open a gap can be missed."]}, "run_times": {"this_property": ["Our DFT code, r²SCAN+U+rVV10 single point with Bader charges (10 atoms, 384 k-points, spin-polarised): 32 s on 16 vCPUs (Intel Xeon)."]}}